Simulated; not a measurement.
{"formula": "TbAg2Si2", "space_group": "I4/mmm", "property": "optical response and colour of a metal", "method": {"name": "r²SCAN", "program": "our DFT code", "known_error": "In our tests on 21 metals, its reflectance near 633 nm missed the measured one by 4 percentage points in the median, but by 19 to 28 in copper, TiN and AuAl₂, and in an earlier test by 38 in VN."}, "notes": ["The spectrum is that of independent particles, without local fields or spin–orbit coupling. The free electrons' damping isn't calculated, but taken as 0.1 eV. The transitions between bands are smeared by 0.1 eV, and their lifetimes, which would smooth peaks and dips, are left out.", "A reflectance is a flat surface's at normal incidence, and the colour is that of its mirror reflection in daylight. They and ε are means over polarisations. The film is free-standing and has that mean ε, and the sunlight is AM1.5G. The sphere is far smaller than the wavelength, and a value for a range is a mean over photon energy.", "r²SCAN puts the filled d bands of Ag too high, so any transitions from them begin too low, in a true metal by some tenths of an eV. The 4f electrons of Tb are held in the core, so every transition from or to them is missing.", "The lowest plasmon is taken as the first energy at which ε₁ rises through zero with an ε₂ under 2, or under 5 if that zero is sharp. The strongest peak of energy loss can lie far higher. Over 8 eV ε₁ often grazes zero, so the plasmon can be many eV wide, and another zero could have counted. Its energy hasn't been tested against measurement.", "The remaining notes are on the crystal's structure and ground state.", "Tb is calculated as trivalent, with its 4f electrons held in the core, so their moment and levels are left out. Its PAW file is pslibrary's, regenerated with an added f projector that was set by agreement with VASP."], "structure": {"cell": {"a": 4.141, "c": 10.711}, "sites": [["Tb", "2a", 0, 0, 0], ["Ag", "4d", 0, 0.5, 0.25], ["Si", "4e", 0, 0, 0.3934]], "relaxed_in": "r²SCAN", "starting_structure": "a measured one from the Crystallography Open Database"}, "values": {"unscreened_plasma_energy_of_free_electrons_eV": 4.47, "least_unscreened_plasma_energy_over_polarisations_eV": 4.24, "polarisation_of_plasmon_and_onset": "none, as they are those of the mean ε", "lowest_plasmon_eV": 14.87, "interband_onset_eV": null, "reflectance_percent": {"450 nm": 45, "550 nm": 45, "633 nm": 50, "650 nm": 51}, "permittivity_at_633_nm": {"ε1": 0.01, "ε2": 16}, "interband_ε2": {"0.5 eV": 19, "0.75 eV": 37, "1 eV": 32, "1.25 eV": 20, "1.5 eV": 16, "2 eV": 15, "3 eV": 14, "5 eV": 9.1}, "colour_CIELAB": {"L*": 73, "a*": 4, "b*": 1, "C*": 4}, "sunlight_absorbed_by_an_opaque_piece_percent": 47, "daylight_through_a_10_nm_film_percent": 32, "width_of_hyperbolic_range_eV": 0.0, "absorption_of_a_small_sphere_in_water_um2_per_um3": {"400 to 700 nm": 16, "700 to 1350 nm": 6.9}, "mean_interband_ε2_from_800_to_2500_nm": 27}, "ground_state": {"method": "r²SCAN", "program": "our DFT code", "energy_above_hull_meV_per_atom": 0, "magnetic_order_without_4f_moments": "none"}, "notes_on_the_results": {"notes": ["The free electrons' plasma energy is 4.47 eV (4.6 across c and 4.2 along c). The mean ε₁ first rises through zero at 1.49 eV, but with an ε₂ of 17 that is too damped to count as a plasmon. The lowest zero that is sharp, or has little loss, is the plasmon at 14.87 eV.", "Up to 8 eV, the mean ε₂ of the transitions between bands has a local peak of 42 at 0.8 eV. It is already over 1 at 0.3 eV, the lowest energy that is looked at, so no onset is given. A clear window, in which it stays under 1 just above the plasmon, is looked for only where the plasmon lies under 5 eV.", "At 633 nm, by axis, ε is 1.9 + 15i across c and −3.8 + 17i along c. Depending on the polarisation, it reflects 47% across c and 56% along c, a contrast of 9 points.", "The absorption of a small sphere of it in water has no strong, clear peak between 0.5 and 5 eV, but rises to 57 μm² per μm³ by 5 eV. The sphere's plasmon needs ε₁ near −3.5 and a small ε₂.", "From 1.74 eV to 2.33 eV, ε₁ is negative for one polarisation and positive for another, and that is the widest of several such stretches. But to count as hyperbolic it has to be larger in size than ε₂ in both, and no such range is 0.05 eV wide. Within that stretch it comes nearest at 1.85 eV, where ε is 2.7 + 16i across c and −3.7 + 21i along c."]}, "run_times": {"this_property": ["Our DFT code, r²SCAN single point with independent-particle optics (5 atoms, 800 k-points, 33 empty bands): 3.9 min on 4 vCPUs (AMD EPYC)."]}}